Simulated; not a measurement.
{"formula": "Li3PtO4", "space_group": "P2/c", "property": "magnetic ground state among collinear orders", "method": {"name": "r²SCAN", "program": "dft", "known_error": "On oxides and halides that come out as metals without a U in our tests, it told rightly whether a magnet has a net moment or is an antiferromagnet in 25 of 44, and gave moments to 32 of 38 that have no magnetic order. Its competing phases and elements may have used any of our builds. Put on one zero, their energies agreed within 0.13 meV per atom in nine of ten, but about one magnetic run in fifty ended in another state."}, "notes": ["The moments are spins alone, and a site's is that within a sphere whose radius is about 0.4 of its atom's shortest bond.", "A label such as O1 counts that element's sites, in the structure's order.", "The values with spin–orbit coupling rest on a further run, with no atom moved and the spins started along c. All the others leave it out.", "The ground state's two gaps alone don't show whether spin–orbit coupling has inverted the bands.", "Without a U, r²SCAN can turn an insulating oxide or halide with moments into a metal.", "r²SCAN can give a metal moments that are too large, or that the real one lacks, and can choose the wrong order."], "caution": "Some of these results are doubtful; see the notes after them.", "values": {"magnetic_order": "antiferromagnetic", "kind_of_order_is_decided_in_this_method": false, "net_moment_μB_per_formula_unit": 0.0, "site_moments_μB": {"Pt": [0.27, -0.27], "O1": [0.19, -0.19], "O2": [0.05, -0.05]}, "with_spin_orbit": {"sizes_of_spin_moments_μB": {"Pt": 0.21, "O": {"from": 0.05, "to": 0.15}}}, "without_it_on_the_same_k_points": {"sizes_of_spin_moments_μB": {"Pt": 0.27, "O": {"from": 0.05, "to": 0.19}}}, "list_of_orders": [{"order": "the ground state's order (spins opposed in all of the Pt–Pt pairs at 3.02 Å, half at 5.07 Å, all at 5.85 Å and all at 5.87 Å)", "energy_meV_per_magnetic_atom": -1.6}, {"order": "parallel spins", "energy_meV_per_magnetic_atom": 0}, {"order": "spins opposed in none of the Pt–Pt pairs at 3.02 Å, all at 5.07 Å, all at 5.85 Å and none at 5.87 Å", "energy_meV_per_magnetic_atom": 2.3}, {"order": "spins opposed in all of the Pt–Pt pairs at 3.02 Å, half at 5.07 Å, none at 5.85 Å and all at 5.87 Å", "energy_meV_per_magnetic_atom": 2.6}]}, "structure": {"cell": {"a": 5.064, "b": 5.862, "c": 5.158, "beta": 110.14}, "sites": [["Li", "2e", 0, 0.0966, 0.25], ["Li", "2e", 0, 0.6369, 0.25], ["Li", "2f", 0.5, 0.8853, 0.25], ["Pt", "2f", 0.5, 0.366, 0.25], ["O", "4g", 0.2562, 0.1386, 0.0144], ["O", "4g", 0.2724, 0.3842, 0.5025]], "relaxed_in": "r²SCAN", "starting_structure": "a calculated one from the Open Quantum Materials Database"}, "ground_state": {"method": "r²SCAN", "program": "dft", "energy_above_hull_meV_per_atom": 8}, "notes_on_the_results": {"notes": ["By their coarse meshes of k-points, the list's energies can be several meV off.", "The magnetic order is undecided, since the lowest states are too close to rank with confidence. One of them has a net moment of 1.0 μB per formula unit, and the values are for another. Spins are opposed in all of the Pt–Pt pairs at 3.02 Å. The spins form (110) layers 1.0 to 2.7 Å apart, two up and two down.", "This is the lowest state found from 14 collinear starts. The list's distances and energies, per Pt, are from rougher runs with fewer k-points, on the structure relaxed from parallel spins. With the two compared states relaxed and with the full k-points, this state lies 2.5 meV per Pt below parallel spins. The list leaves out further states, from +3.5 up."]}}